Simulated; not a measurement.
{"formula": "Cu2Al2TeS3", "space_group": "C2", "property": "point defect", "of": {"defect": "S on Te's site"}, "method": {"name": "HSE06 supercell at one k-point, with the atoms held where r²SCAN left them after a search in PBEsol, and corrected for its size", "program": "VASP 6.6.1, with our DFT code for the band gap and the permittivities, and pydefect 0.10.1 for the correction"}, "notes": ["Charges from +2 to −2 were calculated, in a supercell of 48 atoms whose images lie 10.2 Å apart. There, at one mean-value k-point, away from Γ, VASP relaxed 17 defect structures with PBEsol, and then, with r²SCAN, the best at each charge that the defect held. A relaxation stops, often at its first step in the second functional, once it is predicted to gain under 4 meV more in the first or 8 meV in the second, and that gain is counted. One that runs out of steps may have up to 50 meV left. The size correction (after Kumagai and Oba) uses a static permittivity of 8.5 to 9.1 by axis.", "VASP then ran HSE06 on three of the defect's structures and on the perfect cell, with the atoms held. Those are the states that were stable in r²SCAN or might become so, and the hybrid hasn't tested any other charge. The valence-band top is the perfect cell's highest level, moved by r²SCAN's step from its k-point to the true top, and the gap of 2.4 eV is HSE06's by our DFT code. These values leave out spin–orbit coupling, which hardly changes the ground state's gap.", "An electron that might trap itself beside it wasn't sought. Only the nearest neighbours are listed, so longer bonds may be left out.", "The remaining notes are on the crystal's structure and ground state.", "r²SCAN puts Cu's and Ag's filled d levels too high, so such a compound's gap is typically 0.6 to 1.1 eV too narrow, and can close."], "structure": {"cell": {"a": 12.073, "b": 5.477, "c": 5.485, "beta": 116.09}, "sites": [["Cu", "4c", 0.1373, 0, 0.8612], ["Al", "4c", 0.1321, 0.5441, 0.4006], ["Te", "2a", 0, 0.2658, 0], ["S", "2b", 0, 0.7727, 0.5], ["S", "4c", 0.25, 0.2785, 0.7402]], "relaxed_in": "r²SCAN", "starting_structure": "a calculated one from the Open Quantum Materials Database"}, "values": {"host_band_gap_eV": 2.38, "stable_charges": [0], "transition_levels": []}, "ground_state": {"method": "r²SCAN", "program": "our DFT code", "energy_above_hull_meV_per_atom": 46, "magnetic_order": "none"}, "notes_on_the_results": {"notes": ["The defect is neutral at every Fermi level, with no level found in the gap. No positive state was found to be stable in the gap. No negative state was found to be stable in the gap (though the crossing (0/−2) lies only 0.13 eV inside the conduction band).", "Counting from the valence-band top, the study from r²SCAN's energies, in the same gap, has no level in the gap.", "At a charge of 0, it has 2 Al at 2.30 Å and 2 Cu at 2.34 Å, where Te had 2 Cu at 2.56 Å and 2 Al at 2.57 Å."], "on_the_method": {"known_error": "This sort of defect wasn't checked systematically, but donors' levels deeper than 0.1 eV were 0.3 eV from measured ones on average, and anion vacancies' 0.5 eV."}}, "run_times": {"this_property": ["Our DFT code, r²SCAN single point (8 atoms, 60 k-points): 9 s on 4 vCPUs (AMD EPYC).", "Our DFT code, HSE06 single point with band energies (8 atoms, 60 k-points, bands at 4 k-points): 75 s on 16 vCPUs (AMD EPYC).", "Our DFT code, r²SCAN single point with band energies (8 atoms, 128 k-points, bands at 4 k-points): 7 s on 4 vCPUs (AMD EPYC).", "Our DFT code, r²SCAN DFPT Γ-point phonons, permittivity and Born charges with their ground state (8 atoms, 96 k-points, further k-points of its own for the field's response): 49 s on 16 vCPUs (AMD EPYC).", "pydefect, finite-size charge corrections, 17 runs: 2 s each on 4 vCPUs (AMD EPYC), summing to 34 s.", "Its runs, timed or not, include those on the perfect crystal, and the semilocal search for the defect's structures."]}}